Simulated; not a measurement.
{"formula": "CrCoRu2", "space_group": "P4/mmm", "property": "Bader charges", "method": {"name": "r²SCAN, with Bader's analysis of the density", "program": "our DFT code", "known_error": "In our tests on over 100 crystals, our DFT code's and VASP's mean charges of an element differed by 0.01 e in the median, and by about 0.3 e at most, in perchlorates, where our DFT code's match a calculation with all the electrons."}, "notes": ["A Bader charge is not an oxidation state: in a salt it's usually smaller, and in an alloy it also counts how the atoms share the space.", "Our own script averages the atoms' charges, and gives any maximum of the density on a bond between two like atoms of a non-metal or metalloid to those atoms.", "Electrons between the atoms, as in an electride, count as an atom's unless the density has a maximum there.", "The remaining notes are on the crystal's structure and ground state.", "r²SCAN puts the magnetic metals Cr, Fe and Co too low in energy beside many of their compounds, so one that has been made can seem unstable, most of all where that element is among its competing phases.", "r²SCAN can give a metal moments that are too large, or that the real one lacks, and can choose the wrong order."], "caution": "The crystal's structure or ground state is in some doubt; see the notes after the results.", "structure": {"cell": {"a": 3.775, "c": 3.59}, "sites": [["Cr", "1a", 0, 0, 0], ["Co", "1c", 0.5, 0.5, 0], ["Ru", "2e", 0, 0.5, 0.5]], "relaxed_in": "r²SCAN", "starting_structure": "a calculated one from the Alexandria database"}, "values": {"mean_charges_e": {"Cr": 0.83, "Co": -0.01, "Ru": -0.41}, "mean_basin_volumes_Å3": {"Cr": 9.7, "Co": 11.1, "Ru": 15.2}}, "ground_state": {"method": "r²SCAN", "program": "our DFT code", "energy_above_hull_meV_per_atom": 128, "magnetic_order": "ferrimagnetic"}, "notes_on_the_results": {"notes": ["The remaining notes are on the crystal's structure and ground state.", "The ground state leaves out spin–orbit coupling, which is strong on Ru, and can change or remove the moments, and with them the order and any gap."]}, "run_times": {"this_property": ["Our DFT code, r²SCAN single point with Bader charges (4 atoms, 4,056 k-points, spin-polarised): 2.9 min on 4 vCPUs (Intel Xeon)."]}}